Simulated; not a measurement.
{"formula": "CrHPO3·2H2O", "space_group": "P2_12_12_1", "property": "altermagnetism and spin splitting", "method": {"name": "r²SCAN+U (U = 1 eV on Cr)", "program": "dft", "known_error": "Its classing of a given order agreed with a second analysis for all 137 antiferromagnets in our tests, and r²SCAN overstated the largest splitting by 40% in the one metal that we set against photoemission (Yang et al., arXiv:2405.12575)."}, "notes": ["These values belong to the calculated collinear order, which may well not be the real one, and another order would have others.", "The splittings leave out spin–orbit coupling, and are between each band and the same band of the other spin at its k-point. Bands are paired in order of energy, which understates a splitting where they cross.", "A mean splitting is over a k-mesh with points where symmetry allows no splitting, which in our tests made it typically 5% too low, and can hide most of a small one.", "The remaining notes are on the crystal's structure and ground state.", "In our tests on oxides, the gap in r²SCAN with a U missed measured ones by 0.5 eV on average, and was about as often too wide as too narrow.", "r²SCAN+U can choose the wrong magnetic order, or give one to a crystal that really has none."], "caution": "Some of these results are doubtful; see the notes after them.", "structure": {"cell": {"a": 6.755, "b": 7.501, "c": 9.19}, "sites": [["Cr", "4a", 0.2272, 0.034, 0.0934], ["H", "4a", 0.0229, 0.448, 0.1561], ["H", "4a", 0.0709, 0.6455, 0.1784], ["H", "4a", 0.1209, 0.3207, 0.9375], ["H", "4a", 0.1309, 0.6944, 0.8883], ["H", "4a", 0.1926, 0.6228, 0.5341], ["P", "4a", 0.016, 0.3173, 0.6489], ["O", "4a", 0.0048, 0.4699, 0.5382], ["O", "4a", 0.0245, 0.8816, 0.6955], ["O", "4a", 0.0356, 0.0578, 0.3081], ["O", "4a", 0.191, 0.2967, 0.0308], ["O", "4a", 0.217, 0.2237, 0.644]], "relaxed_in": "r²SCAN+U (U = 1 eV on Cr)", "starting_structure": "a calculated one from the Materials Project"}, "values": {"is_altermagnet": true, "largest_spin_moment_within_a_sphere_μB": 3.11, "wave_type": "d", "mean_splitting_in_the_top_1_eV_of_filled_states_eV": 0.001, "mean_splitting_in_the_bottom_1_eV_of_empty_states_eV": 0.006, "largest_splitting_in_those_filled_states_eV": 0.004, "is_clearly_below_other_sorts_of_order": false, "best_other_order_less_best_altermagnet_meV_per_magnetic_atom": 0.2}, "ground_state": {"method": "r²SCAN+U", "program": "dft", "energy_above_hull_meV_per_atom": 49, "magnetic_order": "antiferromagnetic"}, "notes_on_the_results": {"notes": ["In the calculated order, spins are opposed in all of the Cr–Cr pairs at 4.63 Å and in all at 4.99 Å. The real crystal's pattern can be another.", "It is an altermagnet, of d-wave type. No translation or inversion takes one spin's atoms to the other's, but a twofold screw rotation does. So the two spins' bands are split, with a sign that changes across two surfaces through Γ. Of the orders that were searched, the best that isn't an altermagnet lies within 0.5 meV per Cr of it, which is too close to rank. That compares the best order of each sort on the structure and k-points of the search's rougher runs, and so leaves out what each gains by relaxing. An order that alternates from cell to cell is no altermagnet. For each of the 7 distinct ways to double the cell, the one that is most like this order was also run, with no atom moved from this order's own relaxed structure. The lowest of those, which alternates across the (010) planes, lies within 0.5 meV per Cr of it, which is too close to rank. The energy that is given for the best other order counts the lowest of the doubled cells too."]}, "run_times": {"this_property": ["r²SCAN+U single point, 8 runs (spin-polarised): from 42 s (48 atoms, 64 k-points) to 82 s (96 atoms, 32 k-points) on 16 vCPUs (AMD EPYC), summing to 7.9 min."]}}